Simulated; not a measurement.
{"formula": "SrV2F12", "space_group": "P-4m2", "property": "Seebeck coefficient against doping and temperature", "of": {"carriers": "holes"}, "method": {"name": "Boltzmann equation at a constant relaxation time, on r²SCAN's bands with spin–orbit coupling and without rVV10", "program": "The DFT code and BoltzTraP2 26.3.1", "known_error": "In our only tests with gaps over 1 eV in r²SCAN, on three oxides and TiCoSb, whose gaps reach 2.2 eV, it fell short of all 14 measured coefficients, typically by a third. Our checks add no k-points between the lines that a note describes, so a value can occasionally be off by several times what they show, above all where many bands cross near an edge, as in a supercell."}, "notes": ["Each mass is that of one parabolic band with as many holes and the same conductivity or Seebeck coefficient.", "The values without an axis are for grains of all orientations side by side.", "While one sign of carrier conducts, the coefficient depends on how the relaxation time changes with energy, and not on its length. The second set of values has scattering in proportion to the density of states, which in doped crystals missed measurements by more, nearly always falling short, and sometimes had the wrong sign.", "Doping only moves the Fermi level in the static crystal's bands, which is crude at 10²¹ per cm³. Phonon drag and polarons are left out, and whether the crystal can be so doped or so heated isn't calculated.", "The remaining notes are on the crystal's structure and ground state.", "The gap of a halide in r²SCAN+rVV10 is typically 25 to 35% too narrow, by our tests."], "caution": "Some of these results are doubtful; see the notes after them.", "structure": {"cell": {"a": 5.224, "c": 8.033}, "sites": [["Sr", "1a", 0, 0, 0], ["V", "2g", 0, 0.5, 0.2717], ["F", "2g", 0, 0.5, 0.033], ["F", "2g", 0, 0.5, 0.4843], ["F", "8l", 0.2343, 0.2582, 0.2469]], "relaxed_in": "r²SCAN+rVV10", "starting_structure": "a calculated one, made by putting other elements into a structure from the Materials Project or the Crystallography Open Database and relaxing it with the learned potential PET-OMat"}, "values": {"net_doping_per_cm3": [1e+18, 1e+19, 1e+20, 1e+21], "seebeck_coefficient_microvolt_per_K": {"300 K": [790, 591, 393, 198], "600 K": [892, 693, 495, 302], "900 K": [965, 766, 568, 373]}, "seebeck_coefficient_with_scattering_by_density_of_states_microvolt_per_K": {"300 K": [757, 559, 362, 177], "600 K": [940, 742, 544, 356], "900 K": [983, 785, 587, 389]}, "seebeck_coefficient_by_axis_microvolt_per_K": {"a": {"300 K": [806, 608, 411, 224], "600 K": [968, 769, 572, 379], "900 K": [1020, 822, 624, 426]}, "c": {"300 K": [781, 583, 384, 185], "600 K": [816, 618, 419, 217], "900 K": [841, 642, 444, 243]}}, "conductivity_over_relaxation_time_1e18_per_ohm_m_s": {"300 K": [0.00091, 0.0091, 0.09, 0.79], "600 K": [0.00055, 0.0055, 0.055, 0.53], "900 K": [0.00056, 0.0056, 0.055, 0.55]}, "conductivity_over_relaxation_time_by_axis_1e18_per_ohm_m_s": {"a": {"300 K": [0.00046, 0.0045, 0.045, 0.39], "600 K": [0.00042, 0.0042, 0.042, 0.41], "900 K": [0.00058, 0.0058, 0.058, 0.59]}, "c": {"300 K": [0.0018, 0.018, 0.18, 1.6], "600 K": [0.00083, 0.0083, 0.082, 0.76], "900 K": [0.00051, 0.0051, 0.051, 0.48]}}, "fermi_level_below_the_valence_band_top_eV": {"300 K": [-0.19, -0.13, -0.07, -0.01], "600 K": [-0.44, -0.32, -0.2, -0.07], "900 K": [-0.69, -0.51, -0.33, -0.15]}, "conductivity_mass_in_electron_masses": {"300 K": [31, 31, 31, 36], "600 K": [51, 51, 51, 53], "900 K": [51, 51, 51, 51]}, "seebeck_mass_in_electron_masses": {"300 K": [9.9, 9.9, 9.9, 9.4], "600 K": [11, 11, 11, 11], "900 K": [13, 13, 13, 13]}, "highest_power_factor_over_relaxation_time_1e10_W_per_m_K2_s": {"300 K": 3.1, "600 K": 4.8, "900 K": 7.7}, "doping_at_that_power_factor_per_cm3": {"300 K": 1e+21, "600 K": 1e+21, "900 K": 1e+21}, "seebeck_coefficient_at_that_power_factor_microvolt_per_K": {"300 K": 198, "600 K": 302, "900 K": 373}, "gap_of_these_bands_eV": 3.3}, "ground_state": {"method": "r²SCAN+rVV10", "program": "dft", "energy_above_hull_meV_per_atom": 55, "magnetic_order": "none"}, "notes_on_the_results": {"notes": ["The holes are so heavy that they may hop rather than move in bands, which the calculation assumes.", "The bands have a gap of 3.30 eV, against a gap of 3.31 eV without spin–orbit coupling.", "Within 0.3 eV of their top, the valence bands have maxima at M (one valley), at Γ (one valley, 0.07 eV lower), at Γ (one valley, 0.14 eV lower), at Z (one valley, 0.15 eV lower) and further off at other points. Valleys with a barrier of under 15 meV between them count as one. Where two bands cross, the interpolation can make the crossing look like a valley.", "The sums count the calculated bands' states within 1.2 eV of the band edges, with BoltzTraP2's limit on the Fermi function's argument (fd._FD_XMAX) set to 60. For the second set, our script finds the mean squared velocity at each energy in bins of 0.005 meV, on up to eight randomly shifted k-meshes.", "BoltzTraP2 interpolated the bands from 110 k-points that symmetry leaves distinct, and misses further points near the edges by about 1 meV. The crystal's lattice planes lie up to 8.0 Å apart, so each k-point near a band edge was put on a line of 20 across the zone, at right angles to those planes. As a check, the sums were repeated with lines of half as many, and with a Fourier series that is smoother from one line to the next, each time with other random shifts. That changes the given tables of Seebeck coefficients and conductivities by 1% or less, with a coefficient's size taken as at least 86 μV/K and at most 500.", "The highest power factor is sought among the dopings of 10¹⁷ to 10²¹ per cm³ that give the coefficient the carriers' own sign, and leave the Fermi level within 0.5 eV of the gap. At 300, 600 and 900 K it is still rising at one of those limits.", "The remaining notes are on the crystal's structure and ground state.", "The crystal lies 55 meV per atom above another structure of this formula, one built by analogy with a form of MgCr₂F₁₂, in space group P-1."]}, "run_times": {"this_property": ["r²SCAN single point, 2 runs (15 atoms): 8 s (36 k-points) and 22 s (245 k-points) on 4 vCPUs (AMD EPYC).", "r²SCAN single point with band energies, 2 runs (15 atoms, 36 k-points): 9 s (bands at 9 k-points) and 13 s (bands at 41 k-points) on 4 vCPUs (AMD EPYC).", "r²SCAN+SOC single point with band energies, 2 runs (15 atoms, 36 k-points): 11 s (bands at 30 k-points) and 12 s (bands at 40 k-points) on 16 vCPUs (AMD EPYC).", "r²SCAN+SOC single point with band energies (15 atoms, 36 k-points, bands at 86 k-points): 4.9 min on 4 vCPUs (Intel Xeon).", "BoltzTraP2, band interpolation and Boltzmann transport, 3 runs (15 atoms, 40 bands): from 40 s (60 irreducible k-points) to 51 s (110 irreducible k-points) on 4 vCPUs (AMD EPYC), summing to 2.3 min.", "BoltzTraP2, band interpolation and search for valleys (15 atoms, 40 bands, 30 irreducible k-points): 4 s on 4 vCPUs (AMD EPYC).", "Together these used 39 vCPU-minutes."]}}